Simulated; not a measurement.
{"formula": "ScIrAu2", "space_group": "P4/mmm", "property": "band gap", "method": {"name": "HSE06, without phonons or spin–orbit coupling, but for the values that name the coupling", "program": "dft", "known_error": "In our tests HSE06 closed several narrow gaps, of up to 0.3 eV, and an optical one of 0.75 eV. A zero can also be false where the real crystal has a lower symmetry."}, "values": {"band_gap_eV": 0.0, "band_gap_with_spin_orbit_eV": 0.0}, "structure": {"cell": {"a": 3.974, "c": 4.205}, "sites": [["Sc", "1a", 0, 0, 0], ["Ir", "1c", 0.5, 0.5, 0], ["Au", "2e", 0, 0.5, 0.5]], "relaxed_in": "r²SCAN", "starting_structure": "a calculated one from the Alexandria database"}, "ground_state": {"method": "r²SCAN", "program": "dft", "energy_above_hull_meV_per_atom": 77, "band_gap_eV": 0.0, "band_gap_with_spin_orbit_eV": 0.0, "magnetic_order": "none"}, "notes_on_the_results": {"notes": ["When HSE06 is made self-consistent with spin–orbit coupling, there is still no gap."]}, "run_times": {"this_property": ["HSE06 single point with band energies (4 atoms, 250 k-points, bands at 5 k-points): 12 s on 16 vCPUs (AMD EPYC).", "r²SCAN+SOC single point with band energies (4 atoms, 392 k-points, with a search for the band edges over many further k-points): 14 s on 4 vCPUs (AMD EPYC).", "HSE06+SOC single point with band energies (4 atoms, 250 k-points, bands at 4 k-points): 55 s on 16 vCPUs (AMD EPYC).", "Together these used 19 vCPU-minutes."]}}